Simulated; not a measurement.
{"material": "amorphous SiO₂/largely crystalline HfO₂ with an oxide layer of 75% Ta and 25% Ce", "family": "dipole layers between amorphous silica and largely crystalline hafnia", "design": {"dopant": "Ce", "codopant": "Ta", "share": 75}, "added_cations_1e14_per_cm2": {"Ce": 1.81, "Ta": 5.44}, "method": "Learned potentials made this structure. NEP89 quenched the two films, and PET-MAD relaxed them, and then, with every mass set to 25 u, melted the middle of the stack at 5000 K, held it at 3200 K for 4.5 ps, cooled it to 1400 K in 9 ps and then to 100 K, and relaxed it. r²SCAN at 500 eV (PAW, Γ point, dipole correction) then relaxed it for up to 12 steps, towards 0.12 eV/Å. Atoms tagged 0 stayed where the potentials put them, and those tagged 2 moved as one body. The undoped stacks' and crystalline oxides' values were calculated beforehand in the DFT code, with the same PAW files. A threshold shift is the vacuum step of a blank, which is the same stack with a layer of HfO₂, less this stack's.", "check_against_measurements": "This method missed its check: for six elements, differences between mean shifts were 0.32 V off, where 0.25 was allowed and predicting no change gives 0.44. That supports a large change's direction, and not its size. The other quantities are unchecked. No measured shift was compared for Ce.", "limits": "There is no silicon channel, gate metal or fixed charge, and the layer was put at the interface by hand. The potentials have no explicit long-range electrostatics. PET-MAD's energies favour large dipoles more than r²SCAN's do, so it probably exaggerates differences between layers. The slab's free faces can set its gap. The melt's height is fixed by an assumed volume for each oxide, which the added thickness mostly repeats.", "note": "This is one small glass. Its step scatters from glass to glass by 0.6 to 1.2 V, depending on the layer, so only the mean of many is a prediction. A state's shares are as the DFT code divides it among the atoms, and another division would give other shares.", "zero_of_the_shifts": "The blank only adds HfO₂ to HfO₂, which should shift nothing, yet its vacuum step lies 0.26 ± 0.05 V from that of the stack with no layer, for an unknown cause. So the zero of these shifts is unsure by about that much, and those from the blank were mostly more negative than the measured ones.", "threshold_shift_of_all_cells_V": {"mean": -0.377, "standard_error": 0.063, "cells": 125, "mean_from_the_stack_with_no_layer": -0.113}, "r2SCAN": {"vacuum_step_hafnia_less_silica_eV": 0.111, "slab_gap_eV": 0.985, "highest_filled_state_shares": {"O": 0.95, "Si": 0.0, "Hf": 0.05, "Ce": 0.0, "Ta": 0.0}, "lowest_empty_state_shares": {"O": 0.05, "Si": 0.0, "Hf": 0.0, "Ce": 0.95, "Ta": 0.0}, "threshold_shift_V": -1.936, "largest_force_left_eV_per_angstrom": 0.089, "dopants": {"Ce": {"effective_coordination_number": 5.15, "oxygen_bond_angstrom": 2.22, "share_of_its_oxygens_on_Si": 0.1, "share_of_its_oxygens_on_Hf": 0.4}, "Ta": {"effective_coordination_number": 4.93, "oxygen_bond_angstrom": 1.922, "share_of_its_oxygens_on_Si": 0.04, "share_of_its_oxygens_on_Hf": 0.65}}, "Si_O_Si_bridges": 47, "oxygens_on_one_Si": 2, "O_O_bonds": 0}, "structure_from_the_learned_potentials": {"cell_angstrom": [10.5, 10.5, 30.0], "elements": "O Si O O O O O O Si Si O O O Si O O O Si O O Si O O O Si Si O Si Si Si Si O O O O O O Si Si O Si O Si O O O O O Si Si O O O Si O O O Si O O Si O Si O O Si Si O O O O O Hf O O O Hf O O O O O O O O O Hf O Hf O O O O O O O Hf O O O O O Hf O Hf O O O Hf O Hf Hf Hf O O O Hf O Hf Hf O O O Hf Hf O Hf O Hf O O Hf O O O Hf O Hf Hf Hf O Hf O O O O O O O O O Ce O O O O O O O Ta O O Ta O Ta Ta Ta Ce O Ta O", "tags": "110000110001111101010001101100011000100010010101110001001001010101101000212111222211222212122122111221111212222212121111211221222122111112122111111111111111111111111111111", "positions_angstrom": [[0.28, 4.053, 12.151], [0.773, 1.119, 9.367], [7.84, 9.416, 5.803], [8.157, 5.403, 7.592], [1.144, 0.239, 6.05], [3.814, 4.537, 5.79], [6.988, 8.853, 10.372], [6.537, 0.942, 9.949], [5.002, 1.686, 6.325], [2.759, 5.348, 6.753], [5.724, 2.92, 5.579], [4.847, 2.207, 12.611], [4.541, 9.692, 10.182], [4.239, 9.083, 11.651], [8.356, 5.017, 12.444], [6.403, 6.882, 12.2], [7.448, 3.324, 9.1], [9.716, 5.151, 11.564], [1.737, 1.59, 8.172], [3.015, 9.818, 12.445], [8.158, 5.497, 5.964], [0.932, 2.723, 5.852], [3.029, 6.828, 6.171], [9.33, 4.965, 9.989], [9.943, 8.186, 11.829], [9.995, 9.21, 8.855], [9.839, 8.545, 10.276], [1.177, 2.806, 11.644], [6.322, 9.556, 6.369], [4.019, 7.942, 6.787], [8.679, 4.283, 8.642], [5.399, 5.829, 10.08], [10.36, 6.622, 11.892], [1.177, 5.092, 6.652], [6.14, 9.698, 7.987], [0.122, 8.522, 5.807], [1.208, 1.422, 12.546], [4.744, 5.787, 8.649], [5.435, 4.437, 6.034], [9.903, 0.354, 8.905], [5.051, 6.232, 11.601], [5.652, 0.36, 5.708], [0.051, 3.935, 6.429], [4.605, 4.837, 12.26], [9.838, 3.474, 7.824], [5.038, 3.136, 10.175], [8.956, 8.503, 7.843], [1.555, 0.076, 10.376], [1.528, 10.421, 11.991], [6.131, 2.372, 9.251], [4.578, 7.365, 8.223], [5.369, 8.294, 5.955], [9.338, 4.465, 5.476], [6.961, 8.38, 11.935], [8.583, 6.984, 5.564], [2.973, 9.179, 6.696], [0.433, 2.412, 10.257], [1.333, 9.26, 6.653], [5.412, 1.902, 7.87], [2.7, 3.272, 11.41], [9.041, 8.372, 6.221], [5.669, 9.322, 12.511], [1.845, 1.586, 6.552], [8.469, 8.373, 12.48], [5.596, 4.886, 7.596], [4.309, 3.332, 11.627], [6.056, 9.931, 9.569], [3.397, 1.702, 6.142], [3.966, 7.47, 11.658], [3.217, 5.222, 8.335], [0.969, 8.95, 8.21], [6.674, 5.241, 5.335], [6.529, 7.75, 24.239], [4.18, 0.461, 15.036], [10.486, 6.011, 24.612], [6.696, 5.099, 15.26], [0.132, 7.664, 20.53], [1.526, 0.355, 15.154], [2.428, 9.508, 24.659], [5.232, 9.499, 24.608], [2.746, 4.252, 22.835], [0.027, 4.263, 22.649], [3.92, 9.94, 20.632], [9.385, 2.559, 21.063], [2.428, 6.002, 24.653], [8.002, 0.753, 22.848], [6.528, 0.751, 24.235], [7.674, 9.504, 24.665], [0.303, 4.344, 20.58], [0.033, 0.754, 22.652], [4.055, 7.656, 18.751], [10.478, 2.515, 24.603], [2.752, 0.752, 22.844], [1.752, 0.814, 18.897], [5.283, 7.744, 22.65], [8.005, 7.757, 22.854], [0.369, 0.755, 20.589], [4.085, 9.778, 17.427], [7.584, 2.599, 13.941], [5.275, 4.249, 22.642], [2.422, 2.507, 24.654], [4.81, 7.998, 15.649], [5.574, 0.658, 20.485], [9.628, 0.631, 16.489], [2.84, 2.609, 19.167], [0.035, 7.768, 22.659], [1.373, 9.493, 17.302], [7.999, 4.258, 22.842], [3.866, 6.002, 23.126], [7.669, 2.504, 24.654], [9.117, 6.007, 23.138], [1.278, 4.256, 24.232], [2.966, 5.961, 19.434], [5.281, 0.746, 22.647], [1.402, 2.531, 20.679], [5.231, 5.995, 24.604], [8.171, 9.696, 19.361], [7.71, 10.202, 14.102], [2.745, 9.346, 19.132], [8.155, 9.984, 15.974], [5.227, 2.502, 24.601], [1.508, 6.04, 20.861], [4.302, 4.319, 18.743], [1.284, 7.757, 24.242], [1.279, 0.756, 24.237], [2.812, 1.888, 17.005], [3.868, 9.503, 23.131], [7.674, 6.0, 24.663], [9.112, 2.508, 23.129], [4.215, 5.762, 20.956], [10.484, 9.515, 24.623], [3.862, 2.503, 23.124], [4.03, 2.61, 20.907], [9.63, 3.93, 18.946], [9.359, 9.463, 21.03], [6.173, 4.416, 17.229], [8.011, 3.466, 17.018], [6.524, 4.252, 24.23], [8.105, 2.538, 19.49], [9.121, 9.508, 23.143], [2.753, 7.755, 22.847], [5.396, 4.089, 20.555], [4.61, 1.465, 18.758], [9.472, 6.001, 20.965], [1.78, 4.357, 18.973], [6.644, 2.437, 20.924], [6.453, 0.655, 16.18], [9.576, 4.545, 15.086], [1.646, 7.483, 15.769], [9.412, 8.364, 15.998], [6.015, 6.367, 17.543], [6.071, 1.0, 13.901], [9.608, 8.227, 18.754], [0.525, 2.828, 16.776], [6.641, 9.49, 20.525], [9.508, 0.836, 19.156], [6.872, 4.203, 19.153], [7.103, 8.972, 17.562], [0.505, 9.241, 12.488], [4.655, 1.235, 16.816], [7.074, 0.899, 18.926], [5.178, 2.97, 16.306], [9.794, 4.143, 17.025], [1.577, 7.504, 18.854], [0.996, 0.912, 16.813], [0.264, 7.765, 17.115], [7.978, 4.355, 14.192], [2.878, 9.122, 15.305], [1.326, 9.414, 20.597], [5.394, 8.091, 17.391], [10.405, 5.91, 17.264]]}, "structure_after_r2SCAN": {"cell_angstrom": [10.5, 10.5, 30.0], "elements": "O Si O O O O O O Si Si O O O Si O O O Si O O Si O O O Si Si O Si Si Si Si O O O O O O Si Si O Si O Si O O O O O Si Si O O O Si O O O Si O O Si O Si O O Si Si O O O O O Hf O O O Hf O O O O O O O O O Hf O Hf O O O O O O O Hf O O O O O Hf O Hf O O O Hf O Hf Hf Hf O O O Hf O Hf Hf O O O Hf Hf O Hf O Hf O O Hf O O O Hf O Hf Hf Hf O Hf O O O O O O O O O Ce O O O O O O O Ta O O Ta O Ta Ta Ta Ce O Ta O", "tags": "110000110001111101010001101100011000100010010101110001001001010101101000212111222211222212122122111221111212222212121111211221222122111112122111111111111111111111111111111", "positions_angstrom": [[0.316, 4.052, 12.145], [0.782, 1.112, 9.379], [7.84, 9.416, 5.803], [8.157, 5.403, 7.592], [1.144, 0.239, 6.05], [3.814, 4.537, 5.79], [6.998, 8.844, 10.372], [6.575, 0.935, 9.927], [5.002, 1.686, 6.325], [2.759, 5.348, 6.753], [5.724, 2.92, 5.579], [4.953, 2.191, 12.64], [4.565, 9.706, 10.201], [4.272, 9.091, 11.674], [8.413, 4.993, 12.555], [6.438, 6.866, 12.185], [7.448, 3.324, 9.1], [9.713, 5.133, 11.599], [1.737, 1.59, 8.172], [3.049, 9.845, 12.438], [8.158, 5.497, 5.964], [0.932, 2.723, 5.852], [3.029, 6.828, 6.171], [9.302, 4.941, 10.018], [9.956, 8.184, 11.825], [9.995, 9.21, 8.855], [9.848, 8.543, 10.271], [1.207, 2.793, 11.664], [6.322, 9.556, 6.369], [4.019, 7.942, 6.787], [8.679, 4.283, 8.642], [5.399, 5.826, 10.076], [10.353, 6.618, 11.88], [1.177, 5.092, 6.652], [6.14, 9.698, 7.987], [0.122, 8.522, 5.807], [1.199, 1.398, 12.558], [4.744, 5.787, 8.649], [5.435, 4.437, 6.034], [9.903, 0.354, 8.905], [5.072, 6.223, 11.605], [5.652, 0.36, 5.708], [0.051, 3.935, 6.429], [4.622, 4.829, 12.258], [9.838, 3.474, 7.824], [5.048, 3.117, 10.188], [8.956, 8.503, 7.843], [1.564, 0.063, 10.377], [1.551, 10.411, 11.996], [6.137, 2.366, 9.256], [4.578, 7.365, 8.223], [5.369, 8.294, 5.955], [9.338, 4.465, 5.476], [6.98, 8.372, 11.938], [8.583, 6.984, 5.564], [2.973, 9.179, 6.696], [0.47, 2.409, 10.265], [1.333, 9.26, 6.653], [5.412, 1.902, 7.87], [2.747, 3.212, 11.46], [9.041, 8.372, 6.221], [5.704, 9.316, 12.532], [1.845, 1.586, 6.552], [8.486, 8.412, 12.477], [5.596, 4.886, 7.596], [4.358, 3.298, 11.669], [6.073, 9.927, 9.574], [3.397, 1.702, 6.142], [4.001, 7.477, 11.66], [3.217, 5.222, 8.335], [0.969, 8.95, 8.21], [6.674, 5.241, 5.335], [6.756, 7.865, 24.47], [4.301, 0.575, 15.195], [10.712, 6.127, 24.844], [6.882, 5.111, 15.453], [0.338, 7.766, 20.777], [1.629, 0.482, 15.413], [2.654, 9.623, 24.891], [5.459, 9.614, 24.84], [2.972, 4.368, 23.067], [0.253, 4.378, 22.88], [4.137, 10.093, 20.794], [9.612, 2.655, 21.268], [2.654, 6.117, 24.885], [8.228, 0.868, 23.08], [6.754, 0.866, 24.467], [7.9, 9.619, 24.897], [0.527, 4.459, 20.815], [0.259, 0.87, 22.884], [4.251, 7.777, 18.944], [10.704, 2.63, 24.834], [2.978, 0.868, 23.076], [1.968, 0.925, 19.138], [5.509, 7.86, 22.882], [8.231, 7.873, 23.086], [0.572, 0.871, 20.819], [4.241, 9.901, 17.618], [7.628, 2.586, 14.107], [5.502, 4.364, 22.874], [2.648, 2.622, 24.886], [4.986, 8.178, 15.841], [5.799, 0.795, 20.712], [9.739, 0.81, 16.628], [3.046, 2.717, 19.412], [0.261, 7.884, 22.891], [1.497, 9.62, 17.559], [8.225, 4.374, 23.074], [4.092, 6.117, 23.357], [7.895, 2.619, 24.886], [9.343, 6.123, 23.37], [1.504, 4.371, 24.464], [3.178, 6.08, 19.659], [5.508, 0.861, 22.879], [1.63, 2.64, 20.916], [5.457, 6.11, 24.836], [8.382, 9.818, 19.587], [7.779, 10.178, 14.279], [2.927, 9.46, 19.361], [8.294, 10.117, 16.157], [5.453, 2.618, 24.833], [1.726, 6.165, 21.085], [4.539, 4.454, 18.949], [1.51, 7.873, 24.474], [1.505, 0.872, 24.468], [2.967, 1.954, 17.206], [4.094, 9.618, 23.362], [7.9, 6.116, 24.895], [9.338, 2.623, 23.36], [4.42, 5.881, 21.176], [10.71, 9.631, 24.855], [4.089, 2.618, 23.356], [4.262, 2.728, 21.117], [9.853, 4.076, 19.168], [9.575, 9.606, 21.244], [6.325, 4.535, 17.493], [8.158, 3.511, 17.327], [6.75, 4.367, 24.462], [8.316, 2.683, 19.698], [9.347, 9.623, 23.374], [2.979, 7.87, 23.079], [5.619, 4.227, 20.8], [4.849, 1.608, 18.94], [9.69, 6.109, 21.187], [2.01, 4.466, 19.218], [6.868, 2.575, 21.136], [6.563, 0.742, 16.316], [9.692, 4.422, 15.244], [1.838, 7.614, 16.029], [9.589, 8.528, 16.246], [6.192, 6.498, 17.665], [6.145, 0.969, 14.028], [9.785, 8.305, 18.995], [0.713, 2.948, 17.074], [6.854, 9.621, 20.746], [9.773, 0.945, 19.314], [7.089, 4.383, 19.404], [7.286, 9.113, 17.772], [0.533, 9.226, 12.477], [4.804, 1.383, 17.022], [7.308, 1.027, 19.157], [5.313, 3.111, 16.54], [9.92, 4.222, 17.234], [1.75, 7.59, 19.05], [1.1, 1.027, 17.082], [0.408, 7.868, 17.366], [8.092, 4.332, 14.341], [3.018, 9.266, 15.592], [1.54, 9.515, 20.823], [5.578, 8.233, 17.588], [10.455, 6.026, 17.357]]}, "run_times": ["melt and quench of 2 cells with the learned potential PET-MAD, 64 runs (171 atoms): 2,213 to 5,624 s each on 4 vCPUs (AMD EPYC, Intel Xeon).", "r²SCAN relaxation, 128 runs (171 atoms): 453 to 12,162 s each on 16 vCPUs (AMD EPYC, Intel Xeon).", "HSE06 single point, 4 runs (171 atoms): 829 to 1,451 s each on 16 vCPUs (Intel Xeon)."]}